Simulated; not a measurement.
{"formula": "RbNF6", "space_group": "R-3", "property": "Bader charges", "method": {"name": "r²SCAN, with Bader's analysis of the density", "program": "our DFT code", "known_error": "In our tests on over 100 crystals, our DFT code's and VASP's mean charges of an element differed by 0.01 e in the median, and by about 0.3 e at most, in perchlorates, where our DFT code's match a calculation with all the electrons."}, "notes": ["A Bader charge is not an oxidation state: in a salt it's usually smaller, and in an alloy it also counts how the atoms share the space.", "Our own script averages the atoms' charges, and gives any maximum of the density on a bond between two like atoms of a non-metal or metalloid to those atoms.", "The remaining notes are on the crystal's structure and ground state.", "The gap of a halide in r²SCAN is typically 25 to 35% too narrow, by our tests."], "values": {"mean_charges_e": {"Rb": 0.94, "N": 1.11, "F": -0.34}, "mean_basin_volumes_Å3": {"Rb": 25.1, "N": 3.7, "F": 13.2}}, "structure": {"cell": {"a": 7.214, "c": 7.187}, "sites": [["Rb", "3a", 0, 0, 0], ["N", "3b", 0, 0, 0.5], ["F", "18f", 0.0481, 0.1958, 0.6258]], "relaxed_in": "r²SCAN", "starting_structure": "a calculated one, made by putting other elements into a structure from the Materials Project or the Crystallography Open Database and relaxing it with the learned potential PET-OMat"}, "ground_state": {"method": "r²SCAN", "program": "our DFT code", "energy_above_hull_meV_per_atom": 256, "magnetic_order": "none"}, "run_times": {"this_property": ["Our DFT code, r²SCAN single point with Bader charges (8 atoms, 325 k-points): 13 s on 4 vCPUs (Intel Xeon)."]}}